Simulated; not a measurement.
{"film": "amorphous Ga–Zn oxide (Ga:Zn = 1:2)", "defect": "one added O", "series": "Added O atoms in amorphous Ga–Zn oxide (Ga:Zn = 1:2), from site to site", "method": "Plane-wave PAW DFT in our DFT code, at the one k-point (¼, ¼, ¼) and at the film's own fixed lattice. r²SCAN found the structures, with the middle of a smooth cutoff at 330 eV in the searches and then at 540 eV. HSE06, DD-PBE0 and HISS are single points at those structures, at 510 eV. DD-PBE0 has 1/ε∞ = 0.302 of exact exchange, by the film's calculated ε∞, and HISS is a double range-separated hybrid. An even number of electrons was relaxed without spin, and then tested for a lower magnetic state in r²SCAN, but in the hybrids only at a peroxide's saddles with a narrow gap. \"HSE06, relaxed\" is no single point, but has each structure converged again in HSE06. At each charge DFT relaxed starting structures about the site. Where a first round of those gave a form of the wanted sort, with an even number of electrons, a learned potential proposed more. The lowest form of that sort was taken, which needn't be the lowest in the cell. Where hops were searched, it then settled, step by step, into any lower minimum that it reaches with its charge kept, either over less than 0.2 eV or, if that minimum is no hop away, by a way no higher than its lowest hop. The film wasn't annealed about it. At −2 the added O is an oxide ion like the rest, and is taken to be the one that is left over when all O are matched to the perfect film's sites by the least movement. At 0 two O are bonded, as a peroxide. The first starts lay within about 3.5 Å of the chosen O, and were followed wherever they relaxed to. The charge −1, which has one hole within 4.2 Å of the added O, was searched from their forms. A single hole counts as trapped if two atoms have at least 0.45 of its spin in r²SCAN, by Hirshfeld's moments. r²SCAN tends to spread a hole, and to distort the film too little about it. It may find none where a hybrid would, and the hybrids' single points may bind one too weakly. That, or a missed form, would make the correlation energy U too low. So a hole was also relaxed in HSE06 directly, with the metals pushed back from one O near the defect, and the spin set there. It began from r²SCAN's lowest minimum, or from the form with no hole, and r²SCAN's starts may include its result. In \"HSE06, relaxed\", levels and comparisons between sites take the lower of the two forms, unless that hole went over 4.2 Å away. Where it's over 0.1 eV the lower, those comparisons leave out the other methods' values that involve this charge, as a film's means always do. They leave out those values in every method where HSE06's hole didn't stay at the defect, and r²SCAN's lies over 0.2 eV above one that spread or went elsewhere. A formation energy has the Fermi level at the same method's conduction edge, counts O from ½O₂ at rest, and has Kumagai and Oba's correction for a charge's images. A level (q/q′) is the Fermi level at which those charges' lowest forms tie. Unless they say otherwise, levels are counted from the same method's conduction edge in the perfect cell, with its atoms at rest, so a positive one is in the band. The valence edge is that cell's highest filled level, and a level under it means that the holes would rather be in the band. Two charges' forms may lie at different places, and what is calculated from both then includes the energy of that move. The edges are from a 2×2×2 mesh through Γ. Electrons that spread over more than a quarter of the atoms are the band's, and give no value. Atoms' charges and spins, lengths and harmonic wavenumbers are r²SCAN's, the last with all but the defect's own atoms held. A free energy adds the ideal gases, those atoms' modes and an O₂'s spin states, less the chosen O's three modes for each O of the film that those atoms include or replace, and no other change in the film's vibrations or edges. To see whether the glass itself had relaxed, each of r²SCAN's forms was undone and relaxed, which can miss a gain. A form one hop away wasn't, and may include one. It's the end of a hop that was recorded, and others may end lower. In, Ga and Zn count as bonded to O, F or N within 2.65, 2.35 and 2.5 Å, and to Cl within 0.35 more. Two anions are bonded within 2.1 Å, or 2.3 with Cl. A metal's count of O leaves out an added O₂. Its bond to O is broken or made if it passes that length by 0.15 Å on both sides. Coordinates are in Å from the middle of the defect's anions, or from the O that has most of a lone hole, as are a form's distances to the chosen site and to other forms. The film's change leaves out any atom that is added or taken out, with its bonds.", "film's_making": "The film is modelled by 7 cubic, periodic and stoichiometric cells of 156 atoms, with no surface and no hydrogen of their own. A learned potential cooled each from a melt, at 30 K/ps from 1,900 to 700 K, at no pressure. Most compositions were cooled more slowly, but those like this one then tend to crystallise. 1 more of this film's cells was dropped for beginning to crystallise. r²SCAN relaxed the cells to zero pressure, though a cube keeps a shear stress of about 1 GPa, and aged them: it put a vacancy (neutral, and +2) or a proton at each O, or a hydride beside each metal atom, relaxed, undid that and relaxed again, and kept any form that was over 0.04 eV lower with no O–O or metal–metal bond. A wider search can still find lower ones. A sputtered or ALD film isn't made so, and its structure may differ.", "known_errors": "At 30 sites of ten such defects in three compositions, r²SCAN's search was repeated with up to twice the starts and other random shakes. Of their 55 forms, 51 kept their energy within 0.05 eV. The other four differed by 0.3 to 0.5 eV (20 to 35% of r²SCAN's mean gap), two each way, so a search can miss a lower form. In cells four times as large, relaxed again in r²SCAN at the lower cutoff and with no new search, 55 formation energies moved by 0.13 eV, and 39 levels by 0.12 (root mean squares; both about 9% of that gap). Those of charged added O, of two holes and of two trapped electrons moved by up to 0.5. At the same structures, 16 r²SCAN levels differed in VASP by 0.04 eV, and 47 formation energies by 0.08 (root mean squares; 3 and 6% of that gap). From each method's conduction edge, 27 two-electron levels of added O, and of N, F or Cl in an O's place, lay on average 0.60 eV higher in r²SCAN than in the RPA with G₀W₀'s edge, and 0.42 higher in HSE06 (20 and 14% of G₀W₀'s gap). DD-PBE0's and HISS's differed from the RPA's by 2 and 4% of it (root mean squares).", "lab_check": "No energy or level of this defect in an amorphous film was compared with a measurement, so those and their trends with composition are unchecked. We found no sound measured energy of a peroxide of In, Ga or Zn. In crystals, the enthalpies of making Li₂O₂, SrO₂ and BaO₂ from their metals' oxides and O₂ were compared with measured ones, at 298 K and with r²SCAN's harmonic modes. HSE06's were too high by 0.29 eV for each added O (a root mean square; 49% of their size), which misses our bar of 0.2 eV, DD-PBE0's by 49%, HISS's by 41% and r²SCAN's by 27%. HSE06's changes between metals were off by 17% of the measured changes, within our bar of 50%. HSE06's gap of amorphous InGaZnO₄ is 21% under measured ones, and DD-PBE0's and HISS's are 8 to 9% over.", "cell": {"atoms": "Ga24 Zn48 O84", "side_Å": 12.62, "film's_density_g/cm³": 5.14}, "site": "cell 7, site 107, an O that was chosen at random, apart from its cell's others", "cell's_gap_eV": {"r²SCAN": 1.58, "HSE06": 2.79, "DD-PBE0": 4.0, "HISS": 3.7, "HSE06, relaxed": 2.82}, "calculated_static_permittivity_in_the_correction": 10.6, "charges": [{"charge": "0", "starting_structures": "48", "it_is": "a peroxide ion", "bonds": ["O–O at 1.488 Å"], "its_anions": [{"atom": "O", "Bader_charge_e": -0.78}, {"atom": "O", "its_metals_(and_how_many_O_each_has)": "Zn at 2.05 Å (5 O), Zn at 2.06 Å (4 O)", "Bader_charge_e": -0.65}], "from_the_chosen_site_Å": 2.73, "film's_change": {"furthest_move": "O by 0.42 Å", "bonds_made": "1 Zn–O"}, "its_own_atoms'_wavenumbers_cm⁻¹": [879, 525, 423, 328, 286, 276], "to_add_for_a_free_energy_eV": {"against": "0.2 bar of O₂"}}, {"charge": "−1", "starting_structures": "22, of which 9 spread the hole over many atoms and 6 trapped their charge on other atoms", "its_anions": [{"atom": "O", "its_metals_(and_how_many_O_each_has)": "Zn at 1.93 Å (4 O), Zn at 1.98 Å (5 O), Zn at 2.00 Å (5 O)", "Bader_charge_e": -1.09, "spin": 0.34}], "atoms_with_at_least_0.1_of_the_hole's_spin": [{"atom": "O", "its_metals_(and_how_many_O_each_has)": "Zn at 1.93 Å (4 O), Zn at 1.98 Å (5 O), Zn at 2.00 Å (5 O)", "Bader_charge_e": -1.09, "spin": 0.34, "is_the_defect's_own_atom": true}, {"atom": "O", "its_metals_(and_how_many_O_each_has)": "Ga at 1.81 Å (4 O), Zn at 1.91 Å (5 O), Zn at 1.92 Å (4 O)", "Bader_charge_e": -1.23, "spin": 0.12, "from_the_first_Å": 2.86, "is_the_defect's_own_atom": false}], "from_the_chosen_site_Å": 4.85, "film's_change": {"furthest_move": "Zn by 0.98 Å", "move_over_0.5_Å": "1 Zn", "bonds_broken": "1 Zn–O"}, "of_which_the_images'_correction_in_r²SCAN_eV": 0.14, "the_hole_as_it_relaxed_in_HSE06_directly,_with_that_method's_lengths_and_spins": {"its_anions": [{"atom": "O", "its_metals_(and_how_many_O_each_has)": "Zn at 1.99 Å (4 O), Zn at 2.11 Å (5 O), Zn at 2.22 Å (5 O)", "spin": 0.85}], "atoms_with_at_least_0.1_of_the_hole's_spin": [{"atom": "O", "its_metals_(and_how_many_O_each_has)": "Zn at 1.99 Å (4 O), Zn at 2.11 Å (5 O), Zn at 2.22 Å (5 O)", "spin": 0.85, "is_the_defect's_own_atom": true}], "from_the_chosen_site_Å": 4.89, "from_the_other_charges'_forms_Å": {"0": 7.0, "−2": 0.5}, "film's_change": {"furthest_move": "Zn by 0.84 Å", "move_over_0.5_Å": "1 Zn", "bonds_broken": "1 Zn–O"}}}, {"charge": "−2", "starting_structures": "39", "it_is": "an oxide ion", "its_anions": [{"atom": "O", "Bader_charge_e": -1.3}], "from_the_chosen_site_Å": 4.4, "film's_change": {"furthest_move": "Zn by 1.54 Å", "move_over_0.5_Å": "4 Zn and 1 Ga", "bonds_broken": "1 Ga–O and 3 Zn–O", "bonds_made": "1 Ga–O and 2 Zn–O"}, "its_own_atoms'_wavenumbers_cm⁻¹": [574, 442, 314], "of_which_the_images'_correction_in_r²SCAN_eV": 0.45, "to_add_for_a_free_energy_eV": {"against": "0.2 bar of O₂", "100 °C": 0.39}}], "between_the_charges'_forms_in_r²SCAN_Å": {"0 and −1": 7.0, "0 and −2": 6.5, "−1 and −2": 0.5}, "levels_from_the_conduction_edge_eV": {"(0/−1)": {"r²SCAN": -1.61, "HSE06": -1.33, "DD-PBE0": -1.73, "HISS": -1.55, "HSE06, relaxed": -1.49}}, "those_levels_over_the_valence_edge_eV": {"(0/−1)": {"r²SCAN": -0.03, "HSE06": 1.46, "DD-PBE0": 2.28, "HISS": 2.15, "HSE06, relaxed": 1.32}}, "stablest_of_these_charges_at_the_conduction_edge,_before_any_hop": {"r²SCAN": "−2", "HSE06": "−2", "DD-PBE0": "−2", "HISS": "−2", "HSE06, relaxed": "−2"}, "those_methods_agree_on_it": true, "notes": ["At charge −2, this is the form into which it settled while its hops were searched, 0.30 eV under the first search's lowest in r²SCAN.", "At charge −2, the film doesn't go back once the defect is undone, but in r²SCAN stays 0.37 eV over where it began.", "At charge −1, r²SCAN's search also reached a form that is 0.18 eV lower, but isn't counted, as it traps its charge on other atoms.", "At charge −1, r²SCAN's search also reached a form that is 0.18 eV lower, but isn't counted, as it spreads its hole over many atoms.", "In r²SCAN the level (0/−1) is under the valence edge, so that charge's holes would rather be in the band."], "note_on_the_runs": "A run of rough relaxations has up to four, with the time of all and the steps of the longest.", "run_times": ["rough r²SCAN relaxations of a search, in our DFT code, 54 runs (156 to 157 atoms): 79 to 1,885 s each on 4 vCPUs (AMD EPYC, AMD EPYC 9755, Intel Xeon).", "relaxations with a learned potential, and not DFT, 2 runs (157 atoms): 7 to 9 s each on one shared H100.", "r²SCAN relaxation and single point, in our DFT code, 7 runs (156 to 157 atoms): 159 to 493 s each on 8 vCPUs (AMD EPYC, AMD EPYC 9755, Intel Xeon).", "single points in HSE06, DD-PBE0, HISS, with the search for lower states, in our DFT code, 5 runs (157 atoms): 38 to 153 s each on one H100.", "HSE06 relaxation and single point, in our DFT code, 8 runs (157 atoms): 20 to 80 s each on one H100.", "r²SCAN force constants by finite differences, in our DFT code, 4 runs (156 to 157 atoms): 214 to 570 s each on 8 vCPUs (AMD EPYC, AMD EPYC 9755, Intel Xeon).", "the molecule O₂ in each method, in our DFT code (2 atoms): 43 s on one H200.", "rough r²SCAN relaxations of a search, in our DFT code (156 atoms): 7 s on one H200.", "r²SCAN relaxation and single point, in our DFT code (156 atoms): 10 s on one H200.", "single points in HSE06, DD-PBE0, HISS, with the search for lower states, in our DFT code (156 atoms): 34 s on one H200.", "HSE06 relaxation and single point, in our DFT code (156 atoms): 20 s on one H200.", "single points in r²SCAN, HSE06, DD-PBE0, HISS, with the search for lower states, in our DFT code (156 atoms): 102 s on one H200.", "single points in HSE06, with the search for lower states, in our DFT code (156 atoms): 30 s on one H200."]}